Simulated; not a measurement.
{"formula": "HfO2", "crystal": "monoclinic HfO2", "space_group": "P2_1/c", "property": "how much a point defect lowers the lattice thermal conductivity", "of": {"defect": "Ta on Hf's site", "site": "4e (0.2237, 0.0417, 0.2922)", "charge": 1, "unpaired_electrons": 0, "guest's_distance_from_that_site_in_r²SCAN_Å": 0.02, "masses_amu": {"Ta": 180.9, "Hf": 178.5}, "1e20_per_cm3_as_percent_of_the_atoms": 0.11}, "series": ["Defects on Hf's site in monoclinic HfO2, at a charge of +1, as scatterers of heat", "Ta on Hf's site in monoclinic HfO2, at each charge, as a scatterer of heat", "Ta on Hf's site in different crystals, at a charge of +1, as a scatterer of heat"], "method": {"programs": "VASP 6.6.1 for the forces, phono3py 4.13 for three-phonon scattering and the Boltzmann equation, FourPhonon 1.3 for four-phonon scattering, and our own scripts for the sum over the three lowest branches, isotope scattering (by Tamura's formula), relaxations, force constants and T-matrix", "steps": ["The defect's spin and starting structure were taken from a separate search of ours in VASP, among several structures. By that search's energies in r²SCAN, set against HSE06's band edges, this is its stable charge for Fermi levels from 0 to 4.48 eV above the valence-band top, in a gap of 5.68 eV.", "It was relaxed in r²SCAN in supercells of 72 and 144 sites, and from r²SCAN's structure in HSE06 and in PBEsol in 72, each at that method's own lattice constants, in a uniform background charge. Its distances and stretching constants are given for the large supercell in r²SCAN, and for the small one in the other two.", "In each of those, force constants were calculated for the guest and its first neighbours, and for any far-moved or spin-bearing atoms and their neighbours, by moves of ±0.02 Å, with symmetry used for equivalent atoms. In r²SCAN's small supercell that was done for the nearest 14 atoms, out to about the second neighbours, and every method takes the outer ones' part from there. HSE06 and PBEsol take the change from the small supercell to the large one from r²SCAN. Further out, to about 9 Å, the change in the force constants comes from the defect's strain and the pure crystal's third-order constants.", "Each phonon's rate of scattering is the T-matrix's, which holds to all orders for one defect in an endless crystal (after Mingo and others, 2010). It's averaged over the defect's orientations, multiplied by the concentration, and added to the phonon's other rates. A rate that is given for a frequency is a weighted mean over the phonons within about 12% of it, each scaled to it as the fourth power (or within about 20% and as the square, for the pure crystal's). So near a sharp resonance it can be far from the rate at that very frequency. Mass and bonds interfere, so their separate parts don't add up to the whole. A resonance here is a frequency at which one scattering channel's phase shift rises through an odd multiple of π/2, where that channel scatters as strongly as it can. It may be sharp or very broad, and is counted only if the shift goes on by at least 0.1π before it falls back. The shifts are found with the crystal's spectrum smoothed over about 0.2% of its highest frequency, so a resonance that needs a sharper feature of that spectrum, such as a flat band's edge, isn't counted. In 200 tests on coarser grids of frequencies and wavevectors, 96% gave the same result within 3%. In the others the lowest resonance moved by up to 60%, or was found on only one grid.", "The pure crystal was relaxed in each method, at 0 K and with no thermal expansion. HSE06's was relaxed in r²SCAN with the hybrid's change in the forces and stress added, as found in a supercell of 72 atoms.", "Its harmonic force constants come from moving each atom by ±0.02 Å, in r²SCAN in a supercell of 144 atoms. HSE06's and PBEsol's are those, plus the method's own difference from r²SCAN in 72 atoms. Each supercell has one k-point, away from Γ, and a cutoff of 420 eV. The dipoles' long-range part has VASP's Born charges in PBEsol, and the electronic permittivity in r²SCAN from our DFT code. It's multiplied by 1.03 in HSE06 and 0.92 in PBEsol, as fitted to their distant force constants.", "Its third- and fourth-order constants were fitted to the forces in small, randomly shaken supercells, in r²SCAN and in PBEsol. HSE06 has no fit of its own. It takes r²SCAN's, with the third order multiplied by 1.02, the ratio of the two methods' cubic forces in one shaken supercell.", "The conductivity is the lattice's alone, with three-phonon, four-phonon and natural isotope scattering, and is a mean over directions unless one is named. Relaxation times were summed over a mesh of 2,197 wavevectors, except in the three lowest branches, which our own script summed over 6,000 distinct ones that crowd towards Γ. There the three- and four-phonon rates are interpolated, with the three-phonon ones near Γ calculated on meshes two and four times as fine. For longer waves than were calculated, both are taken to fall as the square of the frequency. What the full solution of the Boltzmann equation adds to the relaxation times' result was taken from a mesh of 125 wavevectors, and the tunnelling between branches was added."], "known_error": "This method missed our pass mark against measurements at 300 K. For 11 impurities that give few free carriers, r²SCAN's added thermal resistivity is typically off by a factor of 1.6, either way, where the mark was 1.5. The worst three are off by 2.5 to 3, and the conductivity itself typically by 22%. Of 21 pairs of their samples that differ clearly, 15 are in the right order. A twelfth impurity gave no result. No oxide is in that check. It's much worse for dopants that give free carriers. For five in Si, 3C-SiC and GaN, the measured added resistivity is typically four times r²SCAN's, and can be far more, probably because the carriers' own scattering is left out. So these values aren't those of a crystal with that many free carriers. The change in the force constants is cut off beyond the nearest atoms, in every method alike. Against r²SCAN's own forces for a frozen sound wave, on ten dopants, that put the bonds' part of the scattering off by about 10% in the middle of the acoustic band, and by a typical factor of 1.5 (2.7 at worst) at the lowest frequencies tested, either way. Against published calculations of 12 defects, r²SCAN's added resistivity is within 40% for nine. For three shallow dopants it's about two to four times smaller than theirs, which we haven't explained."}, "results": {"r²SCAN": {"mean_conductivity_at_300_K_without_free_carriers_W_per_m_K": {"pure": 13.1, "1e17 per cm³": 13.1, "1e18 per cm³": 13.1, "1e19 per cm³": 13.1, "1e20 per cm³": 12.8, "1e21 per cm³": 11.2}, "defects_per_cm3_that_lower_it_by": {"a tenth": 6.3e+20, "half": "over 1e21"}, "with_1e20_defects_per_cm3": {"fall_at_300_K_percent": 1.9, "added_thermal_resistivity_at_300_K_m_K_per_kW": 1.5, "conductivity_at_300_K_with_part_of_the_scattering_W_per_m_K": {"the change of mass alone": 13.1, "the change of the bonds alone": 12.8}, "other_conductivities_W_per_m_K": {"along a, at 300 K": {"pure": 13.1, "with_defects": 12.8}, "along b, at 300 K": {"pure": 14.9, "with_defects": 14.6}, "across a and b, at 300 K": {"pure": 11.2, "with_defects": 11.0}, "at 200 K": {"pure": 21.7, "with_defects": 21.0}, "at 400 K": {"pure": 9.51, "with_defects": 9.39}, "at 600 K": {"pure": 6.32, "with_defects": 6.27}, "with boundaries that limit free paths to 20 nm, at 300 K": {"pure": 5.41, "with_defects": 5.31}, "with boundaries that limit free paths to 100 nm, at 300 K": {"pure": 8.42, "with_defects": 8.24}, "with boundaries that limit free paths to 1000 nm, at 300 K": {"pure": 11.4, "with_defects": 11.1}}, "below_which_half_of_the_heat_is_carried_by_relaxation_times_at_300_K": {"frequency_THz": {"pure": 2.3}, "free_path_nm": {"pure": 41}}, "mean_scattering_rates_of_phonons_at_300_K_per_ns": {"1.5 THz": {"by_the_defects": 0.19, "by_their_mass_alone": 0.00026, "by_their_bonds_alone": 0.19, "in_the_pure_crystal": 40}, "2 THz": {"by_the_defects": 0.69, "by_their_mass_alone": 0.001, "by_their_bonds_alone": 0.68, "in_the_pure_crystal": 61}, "3 THz": {"by_the_defects": 4.7, "by_their_mass_alone": 0.0092, "by_their_bonds_alone": 4.6, "in_the_pure_crystal": 120}, "4 THz": {"by_the_defects": 9.9, "by_their_mass_alone": 0.028, "by_their_bonds_alone": 9.8, "in_the_pure_crystal": 180}, "6 THz": {"by_the_defects": 14, "by_their_mass_alone": 0.034, "by_their_bonds_alone": 14, "in_the_pure_crystal": 330}, "8 THz": {"by_the_defects": 28, "by_their_mass_alone": 0.011, "by_their_bonds_alone": 28, "in_the_pure_crystal": 670}}}, "lowest_resonance": "none up to 8.4 THz, below which over 90% of the pure crystal's heat is carried", "the_guest's_neighbours": [{"to": "1 O", "distance_Å": 1.95, "stretching_constant_eV_per_Å2": 11.2}, {"to": "1 O", "distance_Å": 1.97, "stretching_constant_eV_per_Å2": 8.5}, {"to": "1 O", "distance_Å": 2.06, "stretching_constant_eV_per_Å2": 5.3}, {"to": "1 O", "distance_Å": 2.07, "stretching_constant_eV_per_Å2": 4.6}, {"to": "1 O", "distance_Å": 2.08, "stretching_constant_eV_per_Å2": 5.1}, {"to": "1 O"}, {"to": "1 O", "stretching_constant_eV_per_Å2": -0.8}], "Hf's_neighbours_in_the_pure_crystal": [{"to": "1 O", "distance_Å": 2.03, "stretching_constant_eV_per_Å2": 7.6}, {"to": "1 O", "distance_Å": 2.04, "stretching_constant_eV_per_Å2": 6.7}, {"to": "2 O", "distance_Å": 2.13, "stretching_constant_eV_per_Å2": 4.0}, {"to": "1 O", "distance_Å": 2.15, "stretching_constant_eV_per_Å2": 3.6}, {"to": "1 O", "distance_Å": 2.22, "stretching_constant_eV_per_Å2": 0.2}, {"to": "1 O", "distance_Å": 2.24, "stretching_constant_eV_per_Å2": 1.1}], "principal_stiffnesses_against_moving_that_atom_alone_eV_per_Å2": {"Ta": [30.0, 30.4, 31.6], "Hf in the pure crystal": [23.6, 24.7, 25.1]}}, "HSE06": {"mean_conductivity_at_300_K_without_free_carriers_W_per_m_K": {"pure": 13.0, "1e17 per cm³": 13.0, "1e18 per cm³": 13.0, "1e19 per cm³": 13.0, "1e20 per cm³": 12.8, "1e21 per cm³": 11.1}, "defects_per_cm3_that_lower_it_by": {"a tenth": 6.1e+20, "half": "over 1e21"}, "with_1e20_defects_per_cm3": {"fall_at_300_K_percent": 2.0, "added_thermal_resistivity_at_300_K_m_K_per_kW": 1.5, "conductivity_at_300_K_with_part_of_the_scattering_W_per_m_K": {"the change of mass alone": 13.0, "the change of the bonds alone": 12.8}, "other_conductivities_W_per_m_K": {"along a, at 300 K": {"pure": 13.2, "with_defects": 12.9}, "along b, at 300 K": {"pure": 14.6, "with_defects": 14.3}, "across a and b, at 300 K": {"pure": 11.4, "with_defects": 11.1}, "at 200 K": {"pure": 21.7, "with_defects": 20.9}, "at 400 K": {"pure": 9.49, "with_defects": 9.36}, "at 600 K": {"pure": 6.31, "with_defects": 6.27}, "with boundaries that limit free paths to 20 nm, at 300 K": {"pure": 5.4, "with_defects": 5.29}, "with boundaries that limit free paths to 100 nm, at 300 K": {"pure": 8.4, "with_defects": 8.2}, "with boundaries that limit free paths to 1000 nm, at 300 K": {"pure": 11.3, "with_defects": 11.1}}, "below_which_half_of_the_heat_is_carried_by_relaxation_times_at_300_K": {"frequency_THz": {"pure": 2.3}, "free_path_nm": {"pure": 41}}, "mean_scattering_rates_of_phonons_at_300_K_per_ns": {"1.5 THz": {"by_the_defects": 0.18, "by_their_mass_alone": 0.00025, "by_their_bonds_alone": 0.18, "in_the_pure_crystal": 40}, "2 THz": {"by_the_defects": 0.67, "by_their_mass_alone": 0.00097, "by_their_bonds_alone": 0.67, "in_the_pure_crystal": 61}, "3 THz": {"by_the_defects": 5.0, "by_their_mass_alone": 0.0091, "by_their_bonds_alone": 4.9, "in_the_pure_crystal": 120}, "4 THz": {"by_the_defects": 11, "by_their_mass_alone": 0.027, "by_their_bonds_alone": 11, "in_the_pure_crystal": 190}, "6 THz": {"by_the_defects": 14, "by_their_mass_alone": 0.033, "by_their_bonds_alone": 15, "in_the_pure_crystal": 330}, "8 THz": {"by_the_defects": 31, "by_their_mass_alone": 0.014, "by_their_bonds_alone": 31, "in_the_pure_crystal": 670}}}, "lowest_resonance": "none up to 8.5 THz, below which over 90% of the pure crystal's heat is carried", "the_guest's_neighbours": [{"to": "1 O", "distance_Å": 1.94, "stretching_constant_eV_per_Å2": 11.0}, {"to": "1 O", "distance_Å": 1.97, "stretching_constant_eV_per_Å2": 7.9}, {"to": "3 O", "distance_Å": 2.06, "stretching_constant_eV_per_Å2": 5.1}, {"to": "1 O", "distance_Å": 2.17, "stretching_constant_eV_per_Å2": 1.2}, {"to": "1 O"}], "Hf's_neighbours_in_the_pure_crystal": [{"to": "1 O", "distance_Å": 2.03, "stretching_constant_eV_per_Å2": 7.2}, {"to": "1 O", "distance_Å": 2.04, "stretching_constant_eV_per_Å2": 6.5}, {"to": "2 O", "distance_Å": 2.12, "stretching_constant_eV_per_Å2": 4.0}, {"to": "1 O", "distance_Å": 2.15, "stretching_constant_eV_per_Å2": 3.6}, {"to": "1 O", "distance_Å": 2.22, "stretching_constant_eV_per_Å2": -0.2}, {"to": "1 O", "distance_Å": 2.23, "stretching_constant_eV_per_Å2": 1.0}], "principal_stiffnesses_against_moving_that_atom_alone_eV_per_Å2": {"Ta": [31.0, 31.3, 32.5], "Hf in the pure crystal": [24.0, 25.2, 25.5]}}, "PBEsol": {"mean_conductivity_at_300_K_without_free_carriers_W_per_m_K": {"pure": 13.2, "1e17 per cm³": 13.2, "1e18 per cm³": 13.2, "1e19 per cm³": 13.2, "1e20 per cm³": 13.0, "1e21 per cm³": 11.3}, "defects_per_cm3_that_lower_it_by": {"a tenth": 6.2e+20, "half": "over 1e21"}, "with_1e20_defects_per_cm3": {"fall_at_300_K_percent": 1.9, "added_thermal_resistivity_at_300_K_m_K_per_kW": 1.5, "conductivity_at_300_K_with_part_of_the_scattering_W_per_m_K": {"the change of mass alone": 13.2, "the change of the bonds alone": 13.0}, "other_conductivities_W_per_m_K": {"along a, at 300 K": {"pure": 13.0, "with_defects": 12.7}, "along b, at 300 K": {"pure": 15.4, "with_defects": 15.1}, "across a and b, at 300 K": {"pure": 11.3, "with_defects": 11.1}, "at 200 K": {"pure": 22.2, "with_defects": 21.4}, "at 400 K": {"pure": 9.56, "with_defects": 9.44}, "at 600 K": {"pure": 6.33, "with_defects": 6.28}, "with boundaries that limit free paths to 20 nm, at 300 K": {"pure": 5.37, "with_defects": 5.26}, "with boundaries that limit free paths to 100 nm, at 300 K": {"pure": 8.44, "with_defects": 8.25}, "with boundaries that limit free paths to 1000 nm, at 300 K": {"pure": 11.4, "with_defects": 11.2}}, "below_which_half_of_the_heat_is_carried_by_relaxation_times_at_300_K": {"frequency_THz": {"pure": 2.3}, "free_path_nm": {"pure": 42}}, "mean_scattering_rates_of_phonons_at_300_K_per_ns": {"1.5 THz": {"by_the_defects": 0.2, "by_their_mass_alone": 0.00027, "by_their_bonds_alone": 0.2, "in_the_pure_crystal": 40}, "2 THz": {"by_the_defects": 0.72, "by_their_mass_alone": 0.0011, "by_their_bonds_alone": 0.71, "in_the_pure_crystal": 60}, "3 THz": {"by_the_defects": 4.5, "by_their_mass_alone": 0.0092, "by_their_bonds_alone": 4.4, "in_the_pure_crystal": 120}, "4 THz": {"by_the_defects": 9.6, "by_their_mass_alone": 0.027, "by_their_bonds_alone": 9.5, "in_the_pure_crystal": 180}, "6 THz": {"by_the_defects": 14, "by_their_mass_alone": 0.034, "by_their_bonds_alone": 14, "in_the_pure_crystal": 320}, "8 THz": {"by_the_defects": 28, "by_their_mass_alone": 0.0073, "by_their_bonds_alone": 28, "in_the_pure_crystal": 670}}}, "lowest_resonance": "none up to 7.9 THz, below which over 90% of the pure crystal's heat is carried", "the_guest's_neighbours": [{"to": "1 O", "distance_Å": 1.95, "stretching_constant_eV_per_Å2": 10.5}, {"to": "1 O", "distance_Å": 1.97, "stretching_constant_eV_per_Å2": 8.3}, {"to": "2 O", "distance_Å": 2.06, "stretching_constant_eV_per_Å2": 5.1}, {"to": "1 O", "distance_Å": 2.08, "stretching_constant_eV_per_Å2": 4.7}, {"to": "1 O", "distance_Å": 2.16, "stretching_constant_eV_per_Å2": 2.0}, {"to": "1 O", "stretching_constant_eV_per_Å2": -0.7}], "Hf's_neighbours_in_the_pure_crystal": [{"to": "1 O", "distance_Å": 2.03, "stretching_constant_eV_per_Å2": 7.2}, {"to": "1 O", "distance_Å": 2.04, "stretching_constant_eV_per_Å2": 6.7}, {"to": "2 O", "distance_Å": 2.13, "stretching_constant_eV_per_Å2": 4.1}, {"to": "1 O", "distance_Å": 2.15, "stretching_constant_eV_per_Å2": 3.5}, {"to": "1 O", "distance_Å": 2.22, "stretching_constant_eV_per_Å2": 0.3}, {"to": "1 O", "distance_Å": 2.22, "stretching_constant_eV_per_Å2": 1.7}], "principal_stiffnesses_against_moving_that_atom_alone_eV_per_Å2": {"Ta": [29.1, 29.6, 30.9], "Hf in the pure crystal": [23.0, 24.4, 24.5]}}}, "structure": {"host": {"cell_in_Å": {"r²SCAN": {"a": 5.09, "b": 5.158, "c": 5.266, "β": 99.473}, "HSE06": {"a": 5.091, "b": 5.147, "c": 5.263, "β": 99.523}, "PBEsol": {"a": 5.075, "b": 5.156, "c": 5.243, "β": 99.625}}, "sites_in_r²SCAN": [["Hf", "4e", 0.2237, 0.0417, 0.2922], ["O", "4e", 0.0523, 0.7422, 0.5209], ["O", "4e", 0.4295, 0.1655, 0.6568]], "starting_structure": "a measured one from the Crystallography Open Database"}, "the_guest's_place_in_r²SCAN_as_fractions_of_the_cell": [0.225, 0.045, 0.291], "nearby_atoms_in_r²SCAN_in_Å_from_the_guest_with_x_along_a_and_y_in_the_plane_of_a_and_b": [["Ta", 0.0, 0.0, 0.0], ["O", 1.13, 1.43, -0.67], ["O", 1.64, -1.06, 0.25], ["O", -0.61, -1.43, -1.35], ["O", 0.7, 0.6, 1.85], ["O", -1.52, 1.07, 0.93], ["O", -1.11, 0.99, -1.59], ["O", -1.04, -1.52, 1.18], ["Hf", 2.45, -0.45, 2.17], ["Hf", 0.41, 2.14, -2.61], ["Hf", -0.44, 2.15, 2.61], ["Hf", -2.23, 2.58, -0.43], ["Hf", -2.21, -2.6, -0.42], ["Hf", -2.65, -0.46, 2.17]]}, "notes": {"on all the methods": ["These values are for this defect alone, spread at random, with no clusters or precipitates. The higher concentrations may be far more than the crystal can dissolve.", "A charged defect comes with free carriers or with other defects that balance its charge, and their own scattering is left out, as is any heat that carriers conduct. For a shallow dopant, the free carriers can scatter more than the dopant does.", "The charge's pull on the ions is included only within the supercell. In 16 tests in r²SCAN, carrying it on to 11 Å by Coulomb's law typically raised the added resistivity by about 10% (from −4 to +21%), so it's probably a little low here, unless other charges screen that pull. The rates at the lowest frequencies typically rose by half, and at most nearly threefold, while some others fell. In 56 more tests it moved the lowest resonance by over 10% in about a tenth, and at most by a factor of two.", "Spin–orbit coupling is left out.", "In r²SCAN, the added resistivity at 1e20 per cm³ changes by 0.69% without the finest mesh of wavevectors, by relaxation times, and by 23% if the second neighbours' own force constants come from the strain alone. So the change in the bonds reaches far, and some of it probably lies beyond the atoms that were moved.", "One of the pure crystal's shear moduli can be found from its long waves in two ways, which elasticity requires to agree. As speeds of sound, they differ by 9% in r²SCAN, probably from errors in the supercell's most distant force constants. ", "The fit of r²SCAN's third-order constants leaves 9.4% of the cubic forces unexplained, against 3 to 6% in most of our crystals, so the pure crystal's scattering is less sure.", "The pure crystal's own force constants and scattering rates were calculated once beforehand, in 731 core-hours, which the runs below leave out.", "VASP prints its BRMIX warning once in a charged cell's first, rough run, since that starts from neutral atoms' density. That one is harmless."]}, "run_times": ["r²SCAN relaxation in VASP (72 atoms): 406 s on 16 vCPUs (AMD EPYC).", "r²SCAN force constants in VASP, 3 runs (72 atoms): 1,526 to 2,444 s each on 16 vCPUs (AMD EPYC, Intel Xeon).", "the change in the force constants, and the supercell's stability, 4 runs: 2 to 3 s each on 4 vCPUs (AMD EPYC, Intel Xeon).", "r²SCAN relaxation in VASP (144 atoms): 842 s on 32 vCPUs (AMD EPYC).", "r²SCAN force constants in VASP, 4 runs (144 atoms): 1,735 to 2,786 s each on 32 vCPUs (AMD EPYC, Intel Xeon).", "the T-matrix, and the Boltzmann equation in phono3py, 3 runs: 146 to 178 s each on 16 vCPUs (AMD EPYC).", "the scattering's phase shifts, for any resonances, 3 runs: 62 to 70 s each on 16 vCPUs (Intel Xeon).", "HSE06 relaxation in VASP (72 atoms): 835 s on 16 vCPUs (AMD EPYC).", "HSE06 force constants in VASP, 8 runs (72 atoms): 2,008 to 2,752 s each on 16 vCPUs (AMD EPYC, Intel Xeon).", "PBEsol relaxation in VASP (72 atoms): 151 s on 16 vCPUs (AMD EPYC).", "PBEsol force constants in VASP (72 atoms): 1,559 s on 16 vCPUs (Intel Xeon)."]}